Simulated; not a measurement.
{"formula": "LaNi4In", "space_group": "F-43m", "property": "optical response and colour of a metal", "method": {"name": "r²SCAN", "program": "dft", "known_error": "In our tests on 21 metals, its reflectance near 633 nm missed the measured one by 4 percentage points in the median, but by 19 to 28 in copper, TiN and AuAl₂, and in an earlier test by 38 in VN."}, "notes": ["The spectrum is that of independent particles, without local fields or spin–orbit coupling. The free electrons' damping isn't calculated, but taken as 0.1 eV. The transitions between bands are smeared by 0.1 eV, and their lifetimes, which would smooth peaks and dips, are left out.", "A reflectance is a flat surface's at normal incidence, and the colour is that of its mirror reflection in daylight. They and ε are means over polarisations. The film is free-standing and has that mean ε, and the sunlight is AM1.5G. The sphere is far smaller than the wavelength, and a value for a range is a mean over photon energy.", "r²SCAN misplaces the f levels of La, so the transitions from or to them are unreliable.", "The lowest plasmon is taken as the first energy at which ε₁ rises through zero with an ε₂ under 2, or under 5 if that zero is sharp. The strongest peak of energy loss can lie far higher. Over 8 eV ε₁ often grazes zero, so the plasmon can be many eV wide, and another zero could have counted. Its energy hasn't been tested against measurement."], "caution": "The crystal's structure or ground state is in some doubt; see the notes after the results.", "values": {"unscreened_plasma_energy_of_free_electrons_eV": 2.21, "lowest_plasmon_eV": 13.31, "interband_onset_eV": null, "reflectance_percent": {"450 nm": 45, "550 nm": 49, "633 nm": 54, "650 nm": 56}, "permittivity_at_633_nm": {"ε1": -3.0, "ε2": 17}, "interband_ε2": {"0.5 eV": 82, "0.75 eV": 65, "1 eV": 45, "1.25 eV": 41, "1.5 eV": 29, "2 eV": 16, "3 eV": 13, "5 eV": 12}, "plasmonic_quality_−ε1/ε2_at_633_nm": 0.18, "colour_CIELAB": {"L*": 76, "a*": 1, "b*": 5, "C*": 5}, "sunlight_absorbed_by_an_opaque_piece_percent": 41, "daylight_through_a_10_nm_film_percent": 28, "absorption_of_a_small_sphere_in_water_um2_per_um3": {"400 to 700 nm": 17, "700 to 1350 nm": 4.5}, "mean_interband_ε2_from_800_to_2500_nm": 54}, "structure": {"cell": {"a": 7.138}, "sites": [["La", "4a", 0, 0, 0], ["Ni", "16e", 0.6231, 0.6231, 0.6231], ["In", "4c", 0.25, 0.25, 0.25]], "relaxed_in": "r²SCAN", "starting_structure": "a calculated one from the Alexandria database"}, "ground_state": {"method": "r²SCAN", "program": "dft", "energy_above_hull_meV_per_atom": 45, "magnetic_order": "none"}, "notes_on_the_results": {"notes": ["The mean ε₁ first rises through zero at 0.22 eV, but with an ε₂ of 124 that is too damped to count as a plasmon. The lowest zero that is sharp, or has little loss, is the plasmon at 13.31 eV.", "Up to 8 eV, the mean ε₂ of the transitions between bands has a local peak of 95 at 0.6 eV. It is already over 1 at 0.3 eV, the lowest energy that is looked at, so no onset is given. A clear window, in which it stays under 1 just above the plasmon, is looked for only where the plasmon lies under 5 eV.", "The absorption of a small sphere of it in water has no strong, clear peak between 0.5 and 5 eV, but rises to 46 μm² per μm³ by 5 eV. The sphere's plasmon needs ε₁ near −3.5 and a small ε₂.", "The remaining notes are on the crystal's structure and ground state.", "Another structure of this formula, one built by analogy with a form of LaNi₄Al, in space group Cmmm, lies 20 meV per atom below the crystal."]}, "run_times": {"this_property": ["r²SCAN single point with independent-particle optics (6 atoms, 9×9×9 k-mesh, 110 bands, k·p interpolation between the k-points): 48 s on 4 vCPUs (Intel Xeon)."]}}